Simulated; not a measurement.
{"material": "Mo(110) on TaN-ended Ta₂N(11−21) (ε-Fe₂N structure)", "family": "metal films on conducting carbides and nitrides", "design": {"metal": "Mo(110)", "substrate": "Ta2N(11-21):TaN"}, "interface": "Mo(110) on TaN-ended Ta₂N(11−21) (ε-Fe₂N structure)", "metal_structure": "bcc", "model": "A clean film on a clean face, at 0 K. It is strained to a common cell with at least six of its atoms to a layer, and never to a smaller one or a multiple of that, even where the two lattices match, so it usually meets the face at many different sites. The work of adhesion is the work to part them, or twice the metal's surface energy if that is less. The contact angle follows from it by the Young–Dupré equation.", "method": "r²SCAN+rVV10 with PAW at 450 eV, in the DFT code. The learned potential PET-MAD searched for the face's reconstruction and the film's placing, and DFT relaxed the lowest that it found, with the ceramic's lower half held and the film's outer layers rigid. There is no dipole correction. Each material's crystal and surface energy, and an insulator's band edges, were calculated once beforehand, and aren't among this design's timed runs.", "check_against_measurements": {"summary": "The work of adhesion was compared with published wetting, mostly read at second hand (Samsonov 1980, Xiao 1996, Nicholas 1998, Frage 2002, and others). Nearly all is of liquid drops, whose works were divided by 0.78, the median ratio of the liquids' measured tensions to the calculated surface energies. Only six pairs on these crystals were scored, too few for a verdict. Changes between Ag, Cu, Co and Ni on TiN were 0.89 J/m² off, against 1.68 for predicting none. The one change of substrate was 2.7 J/m² off, against a single doubtful angle for Co on ZrN, so the least change is supported only for a change of metal. On TiN and TiC, Ag, Cu, Co and Sn came out 0.5 to 1.2 J/m² too high. Pairs that reacted in the laboratory or were disputed were left out, though some are allowed here, such as Co on TiC. The angle was not scored, and the height is unchecked. Those six are all on the rock salt structure. Two that were found later, Cu on Mo₂C and Ag on Ti₂SnC, were missed by 0.1 and 0.2 J/m². The second was calculated to wet fully, so its value is just twice silver's surface energy. The other structures are unchecked, as are films of Sb, Bi and compounds.", "properties": {"work of adhesion": {"bar": "missed, with an error in a change of 1.30 J/m² where at most 0.45 was allowed, on 4 independent changes where 8 were needed", "least_change_taken_as_resolved": "1.5 J/m²"}}}, "known_limit": "The work to part is the strained film's, while the metal's surface energy is the unstrained one. The contact angle, the cap on the work of adhesion and any interface energy therefore mix the two, and may be biased where the strain changes the film's area by over 5%, as it does in this cell. The size of that bias wasn't calculated.", "warnings": ["This face's ending names its highest atoms, or an ionic crystal's highest cation, which needn't make up its whole outer plane."], "work_of_adhesion_J_per_m2": 4.62, "work_to_part_J_per_m2": 4.62, "work_to_part_before_sides_relax_J_per_m2": 5.23, "work_to_part_by_PET_MAD_J_per_m2": 4.25, "given_back_as_sides_relax_J_per_m2": {"film": 0.21, "ceramic": 0.4}, "contact_angle_degrees": 68, "metal_surface_energy_J_per_m2": 3.37, "ceramic_surface_energy_mean_of_both_faces_J_per_m2": 2.89, "first_layer_above_highest_ceramic_atom_angstrom": 2.31, "first_layer_to_nearest_ceramic_atom": {"Mo–Ta": {"least_angstrom": 2.58, "mean_angstrom": 2.78, "film_atoms": 16, "film_atoms_near_the_least": 14, "near_means_within_angstrom": 0.35}, "Mo–N": {"least_angstrom": 2.24, "mean_angstrom": 3.28, "film_atoms": 16, "film_atoms_near_the_least": 2, "near_means_within_angstrom": 0.35}}, "in_the_top_angstrom_of_a_cell_of_the_bare_face": "2 N and 6 Ta", "area_angstrom2": 102.1, "film_principal_strains": [-0.0199, -0.0681], "angle_as_laid_between_film_shortest_in_plane_bond_and_face_shortest_repeat_degrees": 9.6, "k_mesh": [4, 2, 1], "crystals": ["Ta₂N is indexed in P-31m, with a = 5.279 Å, c = 4.921 Å, as DFT relaxed it. It started from the Materials Project's entry mp-1079438, which PET-MAD relaxed first."], "structure_relaxed_by_PET_MAD": {"cell_angstrom": [[7.217, 0.0, 0.0], [-2.849, 14.149, 0.0], [0.0, 0.0, 28.262]], "elements": ["Ta", "Ta", "Ta", "Ta", "Ta", "Ta", "N", "N", "Ta", "Ta", "Ta", "Ta", "Ta", "Ta", "N", "N", "N", "N", "Ta", "Ta", "Ta", "Ta", "Ta", "Ta", "N", "N", "Ta", "Ta", "Ta", "Ta", "Ta", "Ta", "N", "N", "N", "N", "Ta", "Ta", "Ta", "Ta", "Ta", "Ta", "N", "N", "Ta", "Ta", "Ta", "Ta", "Ta", "Ta", "N", "N", "N", "N", "Ta", "Ta", "Ta", "Ta", "Ta", "Ta", "N", "N", "Ta", "Ta", "Ta", "Ta", "Ta", "Ta", "N", "N", "N", "N", "Mo", "Mo", "Mo", "Mo", "Mo", "Mo", "Mo", "Mo", "Mo", "Mo", "Mo", "Mo", "Mo", "Mo", "Mo", "Mo", "Mo", "Mo", "Mo", "Mo", "Mo", "Mo", "Mo", "Mo", "Mo", "Mo", "Mo", "Mo", "Mo", "Mo", "Mo", "Mo", "Mo", "Mo", "Mo", "Mo", "Mo", "Mo", "Mo", "Mo", "Mo", "Mo", "Mo", "Mo", "Mo", "Mo", "Mo", "Mo", "Mo", "Mo", "Mo", "Mo", "Mo", "Mo", "Mo", "Mo", "Mo", "Mo", "Mo", "Mo", "Mo", "Mo", "Mo", "Mo"], "positions_angstrom": [[2.254, 9.859, 13.554], [3.661, 3.04, 13.528], [0.356, 7.566, 13.567], [1.49, 0.48, 13.584], [3.95, 12.297, 13.533], [5.618, 5.321, 13.586], [-1.088, 12.568, 13.437], [0.501, 5.505, 13.266], [-0.747, 10.488, 13.248], [0.637, 3.42, 13.326], [1.061, 12.841, 13.267], [2.623, 5.759, 13.439], [4.745, 8.176, 13.348], [5.871, 1.09, 13.405], [4.305, 10.245, 13.412], [5.729, 3.25, 13.286], [0.717, 9.254, 12.272], [2.118, 2.148, 12.349], [-1.143, 12.714, 11.272], [0.354, 5.645, 11.222], [4.168, 10.369, 11.202], [5.58, 3.302, 11.19], [2.279, 8.028, 11.292], [3.641, 0.938, 11.328], [4.386, 8.238, 11.165], [5.753, 1.18, 11.174], [3.13, 13.233, 10.926], [4.553, 6.127, 10.959], [-0.736, 8.488, 10.906], [0.649, 1.405, 10.946], [1.231, 10.845, 10.899], [2.596, 3.728, 10.891], [0.781, 7.286, 9.918], [2.174, 0.197, 9.947], [4.6, 11.984, 9.902], [6.03, 4.918, 9.897], [4.183, 8.392, 8.951], [5.608, 1.317, 8.951], [0.828, 13.107, 8.95], [2.253, 6.033, 8.95], [-1.102, 10.75, 8.95], [0.323, 3.676, 8.95], [1.012, 10.988, 8.749], [2.437, 3.913, 8.749], [1.205, 8.873, 8.577], [2.63, 1.798, 8.577], [3.141, 11.264, 8.512], [4.566, 4.19, 8.512], [-2.169, 13.609, 8.568], [-0.744, 6.535, 8.568], [4.808, 9.898, 5.509], [6.233, 2.823, 5.509], [2.747, 7.588, 7.636], [4.171, 0.513, 7.636], [0.828, 11.184, 6.603], [2.252, 4.109, 6.603], [-1.09, 8.774, 6.528], [0.334, 1.699, 6.528], [2.791, 13.482, 6.634], [4.216, 6.408, 6.634], [-2.313, 13.731, 6.272], [-0.888, 6.657, 6.272], [-2.051, 11.605, 6.443], [-0.627, 4.531, 6.443], [-0.195, 13.973, 6.319], [1.23, 6.898, 6.319], [3.169, 9.295, 6.433], [4.594, 2.221, 6.433], [1.272, 12.807, 5.5], [2.696, 5.732, 5.5], [1.003, 9.068, 6.25], [2.428, 1.993, 6.25], [4.114, 15.826, 15.957], [4.152, 13.225, 15.987], [4.207, 10.356, 15.721], [4.124, 7.623, 15.895], [4.237, 5.0, 15.965], [1.641, 16.582, 16.038], [1.743, 13.985, 15.774], [1.748, 11.352, 15.773], [1.757, 8.603, 15.923], [1.765, 5.992, 16.026], [-0.88, 17.559, 15.855], [-0.65, 14.942, 16.055], [-0.709, 12.266, 15.656], [6.589, 9.468, 15.841], [6.533, 6.844, 16.001], [3.874, 18.392, 16.094], [5.18, 16.609, 18.272], [5.271, 13.941, 18.234], [5.345, 11.301, 18.108], [5.392, 8.683, 18.193], [5.47, 6.015, 18.275], [2.738, 17.489, 18.286], [2.825, 14.822, 18.248], [2.905, 12.179, 18.168], [2.985, 9.564, 18.155], [3.047, 6.892, 18.23], [0.288, 18.374, 18.247], [0.407, 15.716, 18.261], [0.481, 13.04, 18.156], [0.541, 10.44, 18.162], [0.612, 7.8, 18.241], [0.698, 5.116, 18.277], [3.989, 15.726, 20.539], [4.072, 13.073, 20.539], [4.155, 10.42, 20.539], [4.238, 7.767, 20.539], [4.321, 5.114, 20.539], [1.555, 16.611, 20.539], [1.638, 13.958, 20.539], [1.722, 11.305, 20.539], [1.805, 8.652, 20.539], [1.888, 5.999, 20.539], [-0.878, 17.495, 20.539], [-0.795, 14.842, 20.539], [-0.712, 12.189, 20.539], [6.588, 9.536, 20.539], [6.671, 6.883, 20.539], [3.906, 18.379, 20.539], [5.164, 16.611, 22.762], [5.247, 13.958, 22.762], [5.33, 11.305, 22.762], [5.413, 8.652, 22.762], [5.496, 5.999, 22.762], [2.73, 17.495, 22.762], [2.814, 14.842, 22.762], [2.897, 12.189, 22.762], [2.98, 9.536, 22.762], [3.063, 6.883, 22.762], [0.297, 18.379, 22.762], [0.38, 15.726, 22.762], [0.464, 13.073, 22.762], [0.547, 10.42, 22.762], [0.63, 7.767, 22.762], [0.713, 5.114, 22.762]]}, "structure_relaxed_by_DFT": {"cell_angstrom": [[7.217, 0.0, 0.0], [-2.849, 14.149, 0.0], [0.0, 0.0, 28.262]], "elements": ["Ta", "Ta", "Ta", "Ta", "Ta", "Ta", "N", "N", "Ta", "Ta", "Ta", "Ta", "Ta", "Ta", "N", "N", "N", "N", "Ta", "Ta", "Ta", "Ta", "Ta", "Ta", "N", "N", "Ta", "Ta", "Ta", "Ta", "Ta", "Ta", "N", "N", "N", "N", "Ta", "Ta", "Ta", "Ta", "Ta", "Ta", "N", "N", "Ta", "Ta", "Ta", "Ta", "Ta", "Ta", "N", "N", "N", "N", "Ta", "Ta", "Ta", "Ta", "Ta", "Ta", "N", "N", "Ta", "Ta", "Ta", "Ta", "Ta", "Ta", "N", "N", "N", "N", "Mo", "Mo", "Mo", "Mo", "Mo", "Mo", "Mo", "Mo", "Mo", "Mo", "Mo", "Mo", "Mo", "Mo", "Mo", "Mo", "Mo", "Mo", "Mo", "Mo", "Mo", "Mo", "Mo", "Mo", "Mo", "Mo", "Mo", "Mo", "Mo", "Mo", "Mo", "Mo", "Mo", "Mo", "Mo", "Mo", "Mo", "Mo", "Mo", "Mo", "Mo", "Mo", "Mo", "Mo", "Mo", "Mo", "Mo", "Mo", "Mo", "Mo", "Mo", "Mo", "Mo", "Mo", "Mo", "Mo", "Mo", "Mo", "Mo", "Mo", "Mo", "Mo", "Mo", "Mo"], "positions_angstrom": [[2.277, 9.826, 13.557], [3.662, 3.047, 13.514], [0.373, 7.576, 13.571], [1.489, 0.464, 13.553], [3.974, 12.273, 13.487], [5.625, 5.324, 13.539], [-1.067, 12.546, 13.438], [0.501, 5.48, 13.299], [-0.722, 10.477, 13.236], [0.633, 3.382, 13.277], [1.084, 12.834, 13.214], [2.615, 5.719, 13.395], [4.746, 8.157, 13.344], [5.878, 1.049, 13.372], [4.35, 10.227, 13.432], [5.735, 3.206, 13.297], [0.73, 9.24, 12.248], [2.121, 2.128, 12.311], [-1.128, 12.715, 11.261], [0.352, 5.638, 11.222], [4.17, 10.368, 11.21], [5.578, 3.315, 11.198], [2.286, 8.005, 11.283], [3.64, 0.941, 11.311], [4.379, 8.243, 11.156], [5.746, 1.186, 11.146], [3.108, 13.215, 10.9], [4.553, 6.112, 10.945], [-0.74, 8.474, 10.914], [0.637, 1.402, 10.93], [1.264, 10.818, 10.891], [2.633, 3.724, 10.894], [0.768, 7.288, 9.92], [2.159, 0.204, 9.94], [4.617, 12.003, 9.902], [6.05, 4.932, 9.891], [4.183, 8.392, 8.951], [5.608, 1.317, 8.951], [0.828, 13.107, 8.95], [2.253, 6.033, 8.95], [-1.102, 10.75, 8.95], [0.323, 3.676, 8.95], [1.012, 10.988, 8.749], [2.437, 3.913, 8.749], [1.205, 8.873, 8.577], [2.63, 1.798, 8.577], [3.141, 11.264, 8.512], [4.566, 4.19, 8.512], [-2.169, 13.609, 8.568], [-0.744, 6.535, 8.568], [4.808, 9.898, 5.509], [6.233, 2.823, 5.509], [2.747, 7.588, 7.636], [4.171, 0.513, 7.636], [0.828, 11.184, 6.603], [2.252, 4.109, 6.603], [-1.09, 8.774, 6.528], [0.334, 1.699, 6.528], [2.791, 13.482, 6.634], [4.216, 6.408, 6.634], [-2.313, 13.731, 6.272], [-0.888, 6.657, 6.272], [-2.051, 11.605, 6.443], [-0.627, 4.531, 6.443], [-0.195, 13.973, 6.319], [1.23, 6.898, 6.319], [3.169, 9.295, 6.433], [4.594, 2.221, 6.433], [1.272, 12.807, 5.5], [2.696, 5.732, 5.5], [1.003, 9.068, 6.25], [2.428, 1.993, 6.25], [4.103, 15.837, 15.925], [4.152, 13.233, 15.953], [4.163, 10.384, 15.751], [4.084, 7.653, 15.883], [4.235, 5.031, 15.904], [1.635, 16.586, 16.017], [1.729, 13.995, 15.696], [1.733, 11.378, 15.756], [1.709, 8.626, 15.914], [1.746, 6.024, 15.982], [-0.894, 17.597, 15.818], [-0.67, 14.976, 16.015], [-0.725, 12.264, 15.638], [6.554, 9.507, 15.846], [6.502, 6.857, 15.976], [3.865, 18.398, 16.016], [5.171, 16.632, 18.238], [5.252, 13.966, 18.206], [5.33, 11.332, 18.113], [5.38, 8.696, 18.176], [5.449, 6.031, 18.249], [2.729, 17.516, 18.251], [2.81, 14.842, 18.218], [2.883, 12.208, 18.129], [2.966, 9.584, 18.145], [3.031, 6.916, 18.21], [0.276, 18.403, 18.217], [0.394, 15.745, 18.234], [0.464, 13.078, 18.125], [0.524, 10.459, 18.145], [0.596, 7.816, 18.226], [0.683, 5.138, 18.233], [3.975, 15.75, 20.511], [4.058, 13.097, 20.511], [4.141, 10.444, 20.511], [4.224, 7.791, 20.511], [4.307, 5.138, 20.511], [1.541, 16.634, 20.511], [1.624, 13.982, 20.511], [1.708, 11.328, 20.511], [1.791, 8.675, 20.511], [1.874, 6.022, 20.511], [-0.892, 17.519, 20.511], [-0.809, 14.866, 20.511], [-0.726, 12.213, 20.511], [6.574, 9.56, 20.511], [6.657, 6.907, 20.511], [3.892, 18.403, 20.511], [5.15, 16.634, 22.734], [5.233, 13.981, 22.734], [5.316, 11.328, 22.734], [5.399, 8.675, 22.734], [5.482, 6.022, 22.734], [2.716, 17.519, 22.734], [2.8, 14.866, 22.734], [2.883, 12.213, 22.734], [2.966, 9.56, 22.734], [3.049, 6.907, 22.734], [0.283, 18.403, 22.734], [0.366, 15.75, 22.734], [0.45, 13.097, 22.734], [0.533, 10.444, 22.734], [0.616, 7.791, 22.734], [0.699, 5.138, 22.734]]}, "run_times": ["search of a film's placings with PET-MAD (136 atoms): 132 s on 16 vCPUs (AMD EPYC).", "r²SCAN+rVV10 relaxation of a slab, 5 runs (64 to 136 atoms): 30 to 557 s each on 16 vCPUs (AMD EPYC, Intel Xeon)."]}